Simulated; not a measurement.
{"formula": "PdGaF5", "space_group": "Immm", "property": "band gap", "method": {"name": "HSE06, without phonons or spin–orbit coupling", "program": "dft", "known_error": "In our one test on a magnet of a 4d or 5d metal HSE06's gap was about 2 eV wider than the measured one, and in 44 magnetic insulators of 3d metals it missed by 0.7 eV on average."}, "notes": ["Whether the gap is direct is judged in the zone of the magnetic cell, which is twice as large as the crystal's primitive cell and folds its bands.", "Excitations within a partly filled d shell can absorb light far below this gap.", "The remaining notes are on the crystal's structure and ground state.", "r²SCAN can choose the wrong magnetic order, or give one to a crystal that really has none."], "structure": {"cell": {"a": 3.723, "b": 6.388, "c": 7.919}, "sites": [["Pd", "2a", 0, 0, 0], ["Ga", "2c", 0.5, 0.5, 0], ["F", "2d", 0.5, 0, 0.5], ["F", "4h", 0, 0.3008, 0.5], ["F", "4i", 0, 0, 0.2663]], "relaxed_in": "r²SCAN", "starting_structure": "a calculated one from the Alexandria database"}, "values": {"band_gap_eV": 3.39, "gap_type": "indirect", "least_direct_gap_eV": 3.54}, "ground_state": {"method": "r²SCAN", "program": "dft", "energy_above_hull_meV_per_atom": 54, "band_gap_eV": 1.58, "magnetic_order": "antiferromagnetic"}, "run_times": {"this_property": ["HSE06 single point with band energies (14 atoms, 45 k-points, bands at 6 k-points, spin-polarised): 30 s on 16 vCPUs (AMD EPYC)."]}}